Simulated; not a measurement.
{"formula": "C15H15FN2OS", "space_group": "Cc", "property": "effective masses", "method": {"name": "r²SCAN+rVV10 without spin–orbit coupling or phonons, as the bare bands' conductivity masses, averaged over each edge's carriers at 300 K", "program": "The DFT code and BoltzTraP2 26.3.1", "known_error": "We have no test on crystals of molecules or on bands as narrow as its electrons', whose masses depend strongly on the functional, and whose real carriers often hop as small polarons."}, "notes": ["A carrier's mass is the harmonic mean over directions.", "The distance to the next band is the least at one k-point, among the states within 0.1 eV of the edge.", "Values are capped at 50 mₑ. A heavier mass is only rough, and the interpolation's noise can make it far too light.", "Coordinates of k are in the reciprocal axes of the conventional cell.", "The remaining notes are on the crystal's structure and ground state.", "In a crystal of molecules, the gap in r²SCAN+rVV10 was typically 35 to 45% narrower than by G₀W₀ in our tests."], "values": {"electron_mass_mₑ": 7.4, "electron_masses_by_direction_mₑ": {"at 7° from c": 2.7, "at 7° from the normal to the bc plane": 39, "along b": "over 50"}, "electron_density_of_states_mass_mₑ": 15, "effective_density_of_conduction_states_at_300_K_per_cm3": 1.5e+21, "conduction_bottom_at": "near k = (0.67, 0, −0.42)", "distance_to_the_next_conduction_band_eV": 0.0, "hole_mass_mₑ": 2.3, "hole_masses_by_direction_mₑ": {"at 3° from the normal to the ab plane": 1.2, "at 3° from a": 2.2, "along b": "over 50"}, "hole_density_of_states_mass_mₑ": 3.7, "effective_density_of_valence_states_at_300_K_per_cm3": 1.8e+20, "valence_top_at": "zone-boundary point k = (0, 1, 0)", "distance_to_the_next_valence_band_eV": 0.21}, "structure": {"cell": {"a": 10.716, "b": 13.888, "c": 9.341, "beta": 114.49}, "sites": [["C", "4a", 0, 0.0537, 0], ["C", "4a", 0.015, 0.171, 0.2147], ["C", "4a", 0.1402, 0.3088, 0.5883], ["C", "4a", 0.1603, 0.2143, 0.6415], ["C", "4a", 0.1644, 0.3836, 0.6958], ["C", "4a", 0.2064, 0.1929, 0.8009], ["C", "4a", 0.2095, 0.3612, 0.8526], ["C", "4a", 0.2344, 0.267, 0.9112], ["C", "4a", 0.3406, 0.1769, 0.1636], ["C", "4a", 0.3936, 0.1882, 0.3328], ["C", "4a", 0.4219, 0.1053, 0.4267], ["C", "4a", 0.4123, 0.3774, 0.3691], ["C", "4a", 0.4225, 0.2754, 0.427], ["C", "4a", 0.4689, 0.2578, 0.5836], ["C", "4a", 0.4799, 0.4315, 0.6506], ["H", "4a", 0.0435, 0.0177, 0.2405], ["H", "4a", 0.108, 0.0643, 0.0237], ["H", "4a", 0.126, 0.1782, 0.2847], ["H", "4a", 0.1057, 0.3252, 0.4643], ["H", "4a", 0.1413, 0.1555, 0.5589], ["H", "4a", 0.1479, 0.4583, 0.6592], ["H", "4a", 0.2196, 0.1192, 0.8405], ["H", "4a", 0.2786, 0.3169, 0.131], ["H", "4a", 0.3048, 0.4018, 0.3206], ["H", "4a", 0.3758, 0.0007, 0.2659], ["H", "4a", 0.3733, 0.4467, 0.6276], ["H", "4a", 0.401, 0.0387, 0.9552], ["H", "4a", 0.4461, 0.3813, 0.2736], ["H", "4a", 0.466, 0.3138, 0.7947], ["H", "4a", 0.4738, 0.4795, 0.9591], ["O", "4a", 0.3439, 0.0981, 0.1011], ["N", "4a", 0.2822, 0.2564, 0.0733], ["N", "4a", 0.4109, 0.0125, 0.3829], ["S", "4a", 0.4803, 0.1349, 0.624], ["F", "4a", 0.2313, 0.4331, 0.9585]], "relaxed_in": "r²SCAN+rVV10", "starting_structure": "a measured one from the Crystallography Open Database"}, "ground_state": {"method": "r²SCAN+rVV10", "program": "dft", "energy_above_hull_meV_per_atom": 192, "magnetic_order": "none"}, "notes_on_the_results": {"notes": ["Electrons, whose edge lies at a point near k = (0.67, 0, −0.42): 2.72 mₑ at 7° from c, 39.2 at 7° from the normal to the bc plane and 98 along b, with a harmonic mean of 7.43. Their density-of-states mass, with all bands and valleys, is 15.3 mₑ. At the edge's own wavevector, the next band lies 0.02 eV higher. Among the states within 0.1 eV of the edge, that vertical distance falls to zero.", "Holes, whose edge lies at the zone-boundary point k = (0, 1, 0): 1.16 mₑ at 3° from the normal to the ab plane, 2.18 at 3° from a and 140 along b, with a harmonic mean of 2.27. Their density-of-states mass, with all bands and valleys, is 3.73 mₑ. At the edge's own wavevector, the next band lies 0.46 eV lower. Among the states within 0.1 eV of the edge, that vertical distance falls to about 0.21 eV.", "The remaining notes are on the crystal's structure and ground state.", "Its volume ends 7% smaller than in the measured structure from which it began. The calculation leaves out thermal and zero-point expansion."]}, "run_times": {"this_property": ["r²SCAN+rVV10 single point with band energies, 6 runs (70 atoms, 3×3×3 k-mesh): from 29 s (bands at 1 k-point) to 3.4 min (bands at 320 k-points) on 16 vCPUs, summing to 10 min.", "BoltzTraP2, band interpolation and Boltzmann transport (70 atoms, 4 bands, 465 irreducible k-points): 5 s on 4 vCPUs (AMD EPYC).", "Together these used 2.7 vCPU-hours."]}}